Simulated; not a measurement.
{"formula": "Nb2Ag", "space_group": "Fmmm", "property": "relaxed structure and formation energy", "method": {"name": "r²SCAN", "program": "dft", "known_error": "On alloys and other crystals with few anions or none in our tests, it missed measured formation enthalpies by 0.05 eV per atom and volumes by 1.5% on average. Its competing phases and elements may have used any of our builds. Put on one zero, their energies agreed within 0.13 meV per atom in nine of ten, but about one magnetic run in fifty ended in another state."}, "notes": ["A learned potential took the relaxation's first steps, and DFT finished it. No distortion of lower symmetry was looked for, except any that an order of spins or orbitals brings, so the crystal may be unstable against one.", "The hull is built from a list of measured and predicted phases of these elements, in the same method. Most of those were relaxed by a learned potential and then loosely by DFT, which in a few left the potential's cell as it was.", "In our tests the cohesive energies of 22 transition metals missed by 0.4 eV per atom on average, and a compound carries its elements' errors in proportion.", "The states at the Fermi level are averaged over about 0.1 eV.", "The formation energy is relative to bcc Nb and fcc Ag.", "Our list of phases has no other structure of this formula, so none was compared."], "structure": {"cell": {"a": 3.447, "b": 4.355, "c": 14.099}, "sites": [["Nb", "8i", 0, 0, 0.331], ["Ag", "4a", 0, 0, 0]], "relaxed_in": "r²SCAN", "before_relaxation": {"source": "a calculated one from the Alexandria database", "space_group": "Fmmm", "cell": {"a": 3.442, "b": 4.428, "c": 14.202}, "sites": [["Nb", "8i", 0, 0, 0.3304], ["Ag", "4a", 0, 0, 0]]}}, "values": {"formation_energy_eV_per_atom": 0.089, "energy_above_hull_meV_per_atom": 89, "cohesive_energy_eV_per_atom": 5.16, "band_gap_eV": 0.0, "states_at_fermi_level_per_eV_per_atom": 0.63, "unenhanced_sommerfeld_coefficient_mJ_per_K2_per_mol_of_atoms": 1.49, "density_g_per_cm3": 9.22, "volume_Å3_per_atom": 17.63, "magnetic_order": "none", "dimensions_of_bonding": 3, "is_polar": false, "nearest_neighbours_Å": {"Ag–Ag": 2.78, "Nb–Nb": 2.78}, "neighbours": {"Nb": "10 Nb at 2.78 to 3.45 Å and 4 Ag (2 at 2.94 and 2 at 3.23 Å)", "Ag": "4 Ag at 2.78 Å and 8 Nb (4 at 2.94 and 4 at 3.23 Å)"}, "lowest_mixture_of_other_formulas": [{"formula": "Nb", "share_of_atoms": 0.667}, {"formula": "Ag", "share_of_atoms": 0.333}], "energy_above_that_mixture_meV_per_atom": 89}, "notes_on_the_results": {"notes": ["No lower state came from starting with parallel spins."]}, "run_times": {"relaxation_and_ground_state": ["The learned potential PET-MAD, first guess at the structure, which DFT may not use (3 atoms): 11 s on 4 vCPUs (AMD EPYC).", "r²SCAN single point, 4 runs (3 atoms): from 6 s (648 k-points, light settings) to 11 s (648 k-points, spin-polarised, light settings) on 4 vCPUs (Intel Xeon), summing to 35 s.", "r²SCAN relaxation (3 atoms, 768 k-points, 8 steps): 14 s on 4 vCPUs (Intel Xeon).", "r²SCAN relaxation (3 atoms, 4,096 k-points, 6 steps): 12 s on 16 vCPUs (Intel Xeon).", "r²SCAN single point with band energies (3 atoms, 792 k-points, bands at 639 k-points): 18 s on 4 vCPUs (Intel Xeon).", "Together these used 8.4 vCPU-minutes."]}}